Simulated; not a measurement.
{"formula": "TiV3Fe4", "space_group": "P4/mmm", "property": "plasma frequency and Fermi velocity", "method": {"name": "r²SCAN", "program": "The DFT code and BoltzTraP2 26.3.1", "known_error": "In our tests on 28 metals, its plasma frequencies missed the measured ones by 13% in the median and were mostly too high, most of all in the magnets Fe and FeSn, at 1.7 and 2.6 times the measured."}, "notes": ["BoltzTraP2 interpolated the bands from 3174 irreducible k-points. The sums over the Fermi surface are at 300 K, without spin–orbit coupling. The plasma frequency is Drude's, unscreened. All electrons are taken to have one mean free path λ, which isn't calculated. Correlations that make electrons heavier are left out.", "These are the figures of the magnetic order that is given, and can change much with that order.", "The remaining notes are on the crystal's structure and ground state.", "r²SCAN puts the magnetic metals Cr, Fe and Co too low in energy beside many of their compounds, so one that has been made can seem unstable, most of all where that element is among its competing phases.", "r²SCAN can give a metal moments that are too large, or that the real one lacks, and can choose the wrong order."], "structure": {"cell": {"a": 2.949, "c": 11.867}, "sites": [["Ti", "1a", 0, 0, 0], ["V", "1b", 0, 0, 0.5], ["V", "2g", 0, 0, 0.2521], ["Fe", "2h", 0.5, 0.5, 0.1334], ["Fe", "2h", 0.5, 0.5, 0.3774]], "relaxed_in": "r²SCAN", "starting_structure": "a calculated one from the Alexandria database"}, "values": {"plasma_frequency_eV": 4.48, "rms_fermi_velocity_1e5_m_per_s": 3.58, "resistivity_times_mean_free_path_1e-16_ohm_m2": 9.5, "lowest_plasma_frequency_eV": 4.03, "highest_plasma_frequency_eV": 4.69, "resistivity_times_mean_free_path_along_best_axis_1e-16_ohm_m2": 8.8, "resistivity_times_mean_free_path_along_worst_axis_1e-16_ohm_m2": 11.3, "spin_polarisation_of_current_percent": 50}, "ground_state": {"method": "r²SCAN", "program": "dft", "energy_above_hull_meV_per_atom": 43, "magnetic_order": "ferrimagnetic"}, "notes_on_the_results": {"notes": ["The plasma frequency is 4.69 eV in the ab plane and 4.03 along c, with a root mean square of 4.48.", "The resistivity times λ is 8.80 × 10⁻¹⁶ Ω m² in the ab plane and 11.3 along c, with a harmonic mean of 9.50.", "The mean plasma frequency is 3.88 eV for the majority spin and 2.25 eV for the minority spin, which add in squares. In these sums the two spins have 0.45 and 0.33 states per eV and atom, with root-mean-square velocities of 4.08 and 2.76 × 10⁵ m/s. With one relaxation time, the current's spin polarisation is 50%, in favour of the majority spin."]}, "run_times": {"this_property": ["r²SCAN single point with band energies, 15 runs (8 atoms, 864 k-points, spin-polarised): from 12 s (bands at 84 k-points) to 24 s (bands at 320 k-points) on 16 vCPUs (AMD EPYC), summing to 4.9 min.", "BoltzTraP2, band interpolation and Boltzmann transport, 4 runs (8 atoms): from 9 s (17 bands, 84 irreducible k-points) to 19 s (18 bands, 1,224 irreducible k-points) on 4 vCPUs (AMD EPYC), summing to 49 s.", "BoltzTraP2, band interpolation and Boltzmann transport (8 atoms, 18 bands, 3,174 irreducible k-points): 64 s on 32 vCPUs (AMD EPYC).", "Together these used 1.9 vCPU-hours."]}}